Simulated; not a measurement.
{"formula": "Sb", "space_group": "R-3m", "property": "orbital make-up of the electronic states", "method": {"name": "r²SCAN+rVV10, with Löwdin's projections of the states", "program": "our DFT code", "known_error": "In our tests on 61 crystals, our DFT code and VASP agreed within 0.05 eV on a centre and 1 point on a share nine times in ten, but another choice of orbitals often changes a share by 10 to 60% of itself, and typically moves a centre by 0.1 eV, or by 0.3 for an early metal's d and 0.7 for a metal's p."}, "notes": ["Our DFT code projects the states on free atoms' orbitals, made orthogonal by Löwdin's method, and our own script averages over energy, so counts and shares are approximate.", "A shell's centre is the mean energy of the middle 80% of its filled states, over all its element's atoms, and its marks are the means around their 10% and 90% points. Its count includes its share of the bonds, so a formally empty shell has one too.", "Energies are from the Fermi level, and states are counted down to −17 eV. A shell may have gaps between its marks, so its centre is a mean and needn't be a level. Weight in a distant band can pull a mark far out, and the centre too.", "Densities of states are of both spins, and are converged to about 5%, except beside narrow peaks and in dips. Those at the Fermi level are averaged over about 0.1 eV, so beside a steep edge they take in its tail.", "The rest of the states lies in shells that aren't named, such as most elements' outer s, or in no orbital, as between the atoms.", "These states are calculated without spin–orbit coupling, which would split Sb 5p."], "caution": "Some of these results are doubtful; see the notes after them.", "structure": {"cell": {"a": 4.328, "c": 11.342}, "sites": [["Sb", "6c", 0, 0, 0.2333]], "relaxed_in": "r²SCAN+rVV10", "starting_structure": "a measured one from the Crystallography Open Database"}, "values": {"filled_shells": {"Sb 5s": {"electrons_per_atom": 1.8, "centre_eV": -9.54, "lower_mark_eV": -12.1, "upper_mark_eV": -4.2}, "Sb 5p": {"electrons_per_atom": 3.2, "centre_eV": -3.52, "lower_mark_eV": -8.3, "upper_mark_eV": -1.3}}, "states_at_the_fermi_level_per_eV_per_atom": 0.074, "mean_states_per_eV_per_atom_in_ranges_from_the_fermi_level": {"−1.5 to 0 eV": 0.32, "−0.3 to 0 eV": 0.061, "0 to 0.3 eV": 0.11, "0 to 1.5 eV": 0.55}, "shares_at_the_fermi_level_percent": {"Sb 5p": 76, "Sb 5s": 20, "the rest": 4}, "states_at_the_fermi_level_per_eV_per_atom_of_its_element": {"Sb 5s": 0.015, "Sb 5p": 0.056}}, "ground_state": {"method": "r²SCAN+rVV10", "program": "our DFT code", "energy_above_hull_meV_per_atom": 0, "magnetic_order": "none"}, "notes_on_the_results": {"notes": ["Averaged over about 0.1 eV, the curve that gives the ranges' means has 0.026 at its own Fermi level, so the figures at the Fermi level depend much on how the states are smeared and sampled.", "Within 1.5 eV of the Fermi level the density of states, per eV and atom and averaged over about 0.1 eV, is highest (0.81) at +0.75 eV. Within 1.5 eV of the Fermi level it is lowest (0.026) at the Fermi level."]}, "run_times": {"this_property": ["Our DFT code, r²SCAN+rVV10 single point with density of states (2 atoms, 10×10×10 k-mesh, 18×18×18 k-mesh for the density of states): 8 s on 4 vCPUs (AMD EPYC)."]}}